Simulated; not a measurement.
{"material": "β-Al₀.₅In₀.₂₅Ga₁.₂₅O₃/β-Al₁.₂₅Ga₀.₇₅O₃ on β-Ga₂O₃(010)", "family": "junctions of β-Ga₂O₃'s alloys", "design": {"substrate": "beta-Ga2O3", "face": "010", "first": "beta-Al0.5In0.25Ga1.25O3", "second": "beta-Al1.25Ga0.75O3"}, "junction": "β-Al₀.₅In₀.₂₅Ga₁.₂₅O₃/β-Al₁.₂₅Ga₀.₇₅O₃ on β-Ga₂O₃(010)", "structure": "β-gallia", "substrate": "β-Ga₂O₃", "face": "(010)", "method": {"program": "dft", "version": "0.2.0 for most permittivities and relaxations of superlattices", "settings": "PAW at 520 eV. Each layer is relaxed in r²SCAN as a strained bulk crystal. Its band edges are those of a dielectric-dependent hybrid, which is PBE0 with its share of exact exchange set once to the inverse of the layer's electronic permittivity in r²SCAN. r²SCAN adds the shifts from a finer k-mesh and from spin–orbit coupling. The potentials at the atoms of an r²SCAN superlattice line up the two layers, whose middles are held while the interfaces relax, and the barriers are the mean of its two interfaces'."}, "check_against_measurements": {"summary": "The barrier for electrons was compared with 10 measured junctions of β-(Al,Ga)₂O₃ on β-Ga₂O₃ (Bhuiyan et al., 2020, 2021 and 2023; Wakabayashi et al., 2018), each a valence offset from photoemission plus measured gaps, with up to 52% Al, which was rounded to eighths. Its mean error was 0.07 eV in a value and 0.12 eV in a change between two junctions, but nine of the ten come from one laboratory and are uncertain by 0.15 to 0.2 eV, and four are on (100), which isn't offered here since its calculated value depends by up to 0.2 eV on where the alloy's cell is cut. The barrier for holes, on which the type of alignment rests, failed its check, and the face's effect, alloys with In or more Al, other substrates and the gaps are unchecked.", "properties": {"barrier for electrons": {"bar": "met", "least_change_taken_as_resolved": "0.2 eV"}}, "failed": {"barrier for holes": "an error in a change of 0.133 eV, against a bar of 0.06 and 0.125 for predicting no change"}}, "warnings": "An alloy is one small ordered cell, the interfaces are undoped, and the atoms don't vibrate. Whether a layer could be grown, or would relax its strain, separate or take another structure, is untested.", "definitions": "The barrier for electrons is the second layer's conduction edge less the first's, and that for holes is the first's valence edge less the second's. Of the four methods, the last is the result, and the only one that the check against measurements speaks of. The substrate only sets the lattice in the plane. Strain is positive under tension, against a lattice that in an alloy is interpolated linearly between calculated ones.", "barriers_from_the_first_layer_into_the_second_eV": {"r²SCAN": {"electrons": 0.952, "holes": -0.089}, "HSE06": {"electrons": 0.934, "holes": -0.042}, "dielectric-dependent hybrid": {"electrons": 1.044, "holes": 0.153}, "that hybrid with spin–orbit coupling": {"electrons": 1.043, "holes": 0.152}}, "calculated_alignment": "straddling (type I)", "layers": [{"material": "β-Al₀.₅In₀.₂₅Ga₁.₂₅O₃", "is_an_ordered_model_of_an_alloy": true, "strains_along_the_cell_vectors_in_the_plane_percent": [-0.09, -0.57], "principal_strains_in_the_plane_percent": [-0.87, 0.04], "strain_along_the_growth_percent": 0.02, "mean_bonds_A": {"In–O": 2.13, "Ga–O": 1.994, "Al–O": 1.953, "Ga–O in tetrahedra": 1.843}, "electronic_permittivity_r2scan": 3.59, "share_of_exact_exchange": 0.279, "orbitals_of_the_edges_r2scan": {"valence": {"O 2p": 0.983, "Ga 3d": 0.01}, "conduction": {"O 2s": 0.295, "O 2p": 0.065, "In 5s": 0.134, "Ga 4s": 0.417, "Ga 4p": 0.007, "Al 3s": 0.076}}, "gap_eV": {"r²SCAN": 3.052, "HSE06": 4.154, "dielectric-dependent hybrid": 5.17, "that hybrid with spin–orbit coupling": 5.172}, "structure_before_relaxing_A": {"symbols": ["O", "O", "O", "O", "O", "O", "O", "O", "O", "O", "O", "O", "In", "Ga", "Al", "Al", "Ga", "Ga", "Ga", "Ga"], "cell": [[5.809, 0.0, 0.0], [-2.925066, 11.899769, 0.0], [0.0, 0.0, 3.061664]], "positions": [[0.156354, 1.963462, 0.0], [2.764431, 2.05866, 0.0], [0.04208, 5.902285, 0.0], [2.841854, 5.997484, 0.0], [0.119503, 9.841109, 0.0], [2.72758, 9.936307, 0.0], [4.304387, 0.047599, 1.530832], [1.582036, 3.891225, 1.530832], [4.190113, 3.986423, 1.530832], [-1.306179, 7.913346, 1.530832], [1.301898, 8.008545, 1.530832], [-1.420453, 11.85217, 1.530832], [2.990452, 4.045922, 0.0], [-0.106518, 7.853848, 0.0], [1.356015, 1.903963, 1.530832], [1.527919, 9.995806, 1.530832], [4.354899, 1.070979, 0.0], [-1.470965, 10.82879, 0.0], [-0.008432, 4.878905, 1.530832], [2.892366, 7.020864, 1.530832]]}, "structure_after_relaxing_A": {"symbols": ["O", "O", "O", "O", "O", "O", "O", "O", "O", "O", "O", "O", "In", "Ga", "Al", "Al", "Ga", "Ga", "Ga", "Ga"], "cell": [[5.809, 0.0, 0.0], [-2.925066, 11.899769, 0.0], [0.0, 0.0, 3.05456]], "positions": [[0.168385, 1.797324, 0.0], [2.676492, 1.885852, -0.0], [0.101921, 5.971237, 0.0], [2.877726, 6.171885, 0.0], [0.150433, 9.895926, 0.0], [2.669396, 9.965384, -0.0], [4.296772, -0.034279, 1.52728], [1.455451, 3.747541, 1.52728], [4.353559, 3.930125, 1.52728], [-1.253435, 7.993791, 1.52728], [1.32142, 8.135084, 1.52728], [-1.465268, 11.826203, 1.52728], [2.962208, 4.046652, -0.0], [-0.058073, 7.921743, 0.0], [1.294874, 1.770727, 1.52728], [1.508386, 10.041201, 1.52728], [4.322955, 0.992035, -0.0], [-1.496774, 10.805532, -0.0], [0.034747, 4.939457, 1.52728], [2.918167, 7.19427, 1.52728]]}}, {"material": "β-Al₁.₂₅Ga₀.₇₅O₃", "is_an_ordered_model_of_an_alloy": true, "strains_along_the_cell_vectors_in_the_plane_percent": [2.09, 2.33], "principal_strains_in_the_plane_percent": [2.06, 2.43], "strain_along_the_growth_percent": -1.56, "mean_bonds_A": {"Al–O": 1.946, "Al–O in tetrahedra": 1.797, "Ga–O in tetrahedra": 1.852}, "electronic_permittivity_r2scan": 3.28, "share_of_exact_exchange": 0.305, "orbitals_of_the_edges_r2scan": {"valence": {"O 2p": 0.98, "Al 3p": 0.006, "Ga 4p": 0.006}, "conduction": {"O 2s": 0.295, "O 2p": 0.07, "Al 3s": 0.232, "Al 3p": 0.006, "Ga 4s": 0.376, "Ga 4p": 0.022}}, "gap_eV": {"r²SCAN": 3.914, "HSE06": 5.047, "dielectric-dependent hybrid": 6.367, "that hybrid with spin–orbit coupling": 6.367}, "structure_before_relaxing_A": {"symbols": ["O", "O", "O", "O", "O", "O", "O", "O", "O", "O", "O", "O", "Al", "Al", "Al", "Al", "Al", "Ga", "Ga", "Ga"], "cell": [[5.809, 0.0, 0.0], [-2.925066, 11.899769, 0.0], [0.0, 0.0, 2.918885]], "positions": [[0.156354, 1.963462, 0.0], [2.764431, 2.05866, 0.0], [0.04208, 5.902285, 0.0], [2.841854, 5.997484, 0.0], [0.119503, 9.841109, 0.0], [2.72758, 9.936307, 0.0], [4.304387, 0.047599, 1.459442], [1.582036, 3.891225, 1.459442], [4.190113, 3.986423, 1.459442], [-1.306179, 7.913346, 1.459442], [1.301898, 8.008545, 1.459442], [-1.420453, 11.85217, 1.459442], [2.990452, 4.045922, 0.0], [-0.106518, 7.853848, 0.0], [1.356015, 1.903963, 1.459442], [1.527919, 9.995806, 1.459442], [4.354899, 1.070979, 0.0], [-1.470965, 10.82879, 0.0], [-0.008432, 4.878905, 1.459442], [2.892366, 7.020864, 1.459442]]}, "structure_after_relaxing_A": {"symbols": ["O", "O", "O", "O", "O", "O", "O", "O", "O", "O", "O", "O", "Al", "Al", "Al", "Al", "Al", "Ga", "Ga", "Ga"], "cell": [[5.809, 0.0, 0.0], [-2.925066, 11.899769, 0.0], [0.0, 0.0, 2.911936]], "positions": [[0.163925, 1.878439, 0.0], [2.797499, 2.056325, 0.0], [0.053176, 5.965688, 0.0], [2.836162, 5.921722, 0.0], [0.130848, 9.830662, 0.0], [2.664833, 9.999186, 0.0], [4.303023, 0.070143, 1.455968], [1.584389, 3.829642, 1.455968], [4.149592, 4.006646, 1.455968], [-1.25969, 7.895209, 1.455968], [1.298085, 8.052184, 1.455968], [-1.403967, 11.906521, 1.455968], [2.960225, 4.025649, 0.0], [-0.058758, 7.851049, 0.0], [1.377301, 1.873881, 1.455968], [1.480697, 10.052212, 1.455968], [4.361417, 1.082642, 0.0], [-1.487827, 10.809181, 0.0], [-0.015688, 4.853231, 1.455968], [2.904098, 7.037479, 1.455968]]}}], "superlattice": {"thicknesses_A": {"β-Al₀.₅In₀.₂₅Ga₁.₂₅O₃": 10.7, "β-Al₁.₂₅Ga₀.₇₅O₃": 10.2}, "atoms_held": [2, 5, 9, 12, 16, 19, 22, 25, 29, 32, 36, 39, 44, 47, 50, 53, 58, 61, 64, 67, 71, 74, 78, 81, 85, 88, 93, 96, 100, 103, 107, 110, 113, 116, 121, 124, 127, 130, 135, 138], "structure_before_relaxing_A": {"symbols": ["O", "O", "O", "O", "O", "O", "O", "O", "O", "O", "O", "O", "O", "O", "O", "O", "O", "O", "O", "O", "O", "O", "O", "O", "O", "O", "O", "O", "O", "O", "O", "O", "O", "O", "O", "O", "O", "O", "O", "O", "O", "O", "In", "In", "In", "In", "Ga", "Ga", "Ga", "Al", "Al", "Al", "Al", "Al", "Al", "Al", "Ga", "Ga", "Ga", "Ga", "Ga", "Ga", "Ga", "Ga", "Ga", "Ga", "Ga", "Ga", "Ga", "Ga", "O", "O", "O", "O", "O", "O", "O", "O", "O", "O", "O", "O", "O", "O", "O", "O", "O", "O", "O", "O", "O", "O", "O", "O", "O", "O", "O", "O", "O", "O", "O", "O", "O", "O", "O", "O", "O", "O", "O", "O", "O", "O", "Al", "Al", "Al", "Al", "Al", "Al", "Al", "Al", "Al", "Al", "Al", "Al", "Al", "Al", "Al", "Al", "Al", "Ga", "Ga", "Ga", "Ga", "Ga", "Ga", "Ga", "Ga", "Ga", "Ga", "Ga"], "cell": [[5.809, 0.0, 0.0], [-2.925066, 11.899769, 0.0], [0.0, 0.0, 20.882736]], "positions": [[0.168385, 1.797324, 0.0], [0.168385, 1.797324, 3.05456], [0.168385, 1.797324, 6.10912], [0.168385, 1.797324, 9.16368], [2.676492, 1.885852, 3.05456], [2.676492, 1.885852, 6.10912], [2.676492, 1.885852, 9.16368], [0.101921, 5.971237, 0.0], [0.101921, 5.971237, 3.05456], [0.101921, 5.971237, 6.10912], [0.101921, 5.971237, 9.16368], [2.877726, 6.171885, 3.05456], [2.877726, 6.171885, 6.10912], [2.877726, 6.171885, 9.16368], [0.150433, 9.895926, 0.0], [0.150433, 9.895926, 3.05456], [0.150433, 9.895926, 6.10912], [0.150433, 9.895926, 9.16368], [2.669396, 9.965384, 3.05456], [2.669396, 9.965384, 6.10912], [2.669396, 9.965384, 9.16368], [1.371706, 11.86549, 1.52728], [1.371706, 11.86549, 4.58184], [1.371706, 11.86549, 7.6364], [1.455451, 3.747541, 1.52728], [1.455451, 3.747541, 4.58184], [1.455451, 3.747541, 7.6364], [1.455451, 3.747541, 10.69096], [4.353559, 3.930125, 1.52728], [4.353559, 3.930125, 4.58184], [4.353559, 3.930125, 7.6364], [-1.253435, 7.993791, 1.52728], [-1.253435, 7.993791, 4.58184], [-1.253435, 7.993791, 7.6364], [-1.253435, 7.993791, 10.69096], [1.32142, 8.135084, 1.52728], [1.32142, 8.135084, 4.58184], [1.32142, 8.135084, 7.6364], [-1.465268, 11.826203, 1.52728], [-1.465268, 11.826203, 4.58184], [-1.465268, 11.826203, 7.6364], [-1.465268, 11.826203, 10.69096], [2.962208, 4.046652, 0.0], [2.962208, 4.046652, 3.05456], [2.962208, 4.046652, 6.10912], [2.962208, 4.046652, 9.16368], [-0.058073, 7.921743, 3.05456], [-0.058073, 7.921743, 6.10912], [-0.058073, 7.921743, 9.16368], [1.294874, 1.770727, 1.52728], [1.294874, 1.770727, 4.58184], [1.294874, 1.770727, 7.6364], [1.508386, 10.041201, 1.52728], [1.508386, 10.041201, 4.58184], [1.508386, 10.041201, 7.6364], [1.508386, 10.041201, 10.69096], [4.322955, 0.992035, 0.0], [4.322955, 0.992035, 3.05456], [4.322955, 0.992035, 6.10912], [4.322955, 0.992035, 9.16368], [-1.496774, 10.805532, 3.05456], [-1.496774, 10.805532, 6.10912], [-1.496774, 10.805532, 9.16368], [0.034747, 4.939457, 1.52728], [0.034747, 4.939457, 4.58184], [0.034747, 4.939457, 7.6364], [2.918167, 7.19427, 1.52728], [2.918167, 7.19427, 4.58184], [2.918167, 7.19427, 7.6364], [2.918167, 7.19427, 10.69096], [0.163925, 1.878439, 12.146928], [0.163925, 1.878439, 15.058864], [0.163925, 1.878439, 17.9708], [2.797499, 2.056325, 12.146928], [2.797499, 2.056325, 15.058864], [2.797499, 2.056325, 17.9708], [2.797499, 2.056325, -0.0], [0.053176, 5.965688, 12.146928], [0.053176, 5.965688, 15.058864], [0.053176, 5.965688, 17.9708], [2.836162, 5.921722, 12.146928], [2.836162, 5.921722, 15.058864], [2.836162, 5.921722, 17.9708], [2.836162, 5.921722, -0.0], [0.130848, 9.830662, 12.146928], [0.130848, 9.830662, 15.058864], [0.130848, 9.830662, 17.9708], [2.664833, 9.999186, 12.146928], [2.664833, 9.999186, 15.058864], [2.664833, 9.999186, 17.9708], [2.664833, 9.999186, -0.0], [4.303023, 0.070143, 10.69096], [4.303023, 0.070143, 13.602896], [4.303023, 0.070143, 16.514832], [4.303023, 0.070143, 19.426768], [1.584389, 3.829642, 13.602896], [1.584389, 3.829642, 16.514832], [1.584389, 3.829642, 19.426768], [4.149592, 4.006646, 10.69096], [4.149592, 4.006646, 13.602896], [4.149592, 4.006646, 16.514832], [4.149592, 4.006646, 19.426768], [-1.25969, 7.895209, 13.602896], [-1.25969, 7.895209, 16.514832], [-1.25969, 7.895209, 19.426768], [1.298085, 8.052184, 10.69096], [1.298085, 8.052184, 13.602896], [1.298085, 8.052184, 16.514832], [1.298085, 8.052184, 19.426768], [1.521099, 0.006752, 13.602896], [1.521099, 0.006752, 16.514832], [1.521099, 0.006752, 19.426768], [2.960225, 4.025649, 12.146928], [2.960225, 4.025649, 15.058864], [2.960225, 4.025649, 17.9708], [-0.058758, 7.851049, 12.146928], [-0.058758, 7.851049, 15.058864], [-0.058758, 7.851049, 17.9708], [-0.058758, 7.851049, -0.0], [1.377301, 1.873881, 10.69096], [1.377301, 1.873881, 13.602896], [1.377301, 1.873881, 16.514832], [1.377301, 1.873881, 19.426768], [1.480697, 10.052212, 13.602896], [1.480697, 10.052212, 16.514832], [1.480697, 10.052212, 19.426768], [4.361417, 1.082642, 12.146928], [4.361417, 1.082642, 15.058864], [4.361417, 1.082642, 17.9708], [-1.487827, 10.809181, 12.146928], [-1.487827, 10.809181, 15.058864], [-1.487827, 10.809181, 17.9708], [-1.487827, 10.809181, -0.0], [-0.015688, 4.853231, 10.69096], [-0.015688, 4.853231, 13.602896], [-0.015688, 4.853231, 16.514832], [-0.015688, 4.853231, 19.426768], [2.904098, 7.037479, 13.602896], [2.904098, 7.037479, 16.514832], [2.904098, 7.037479, 19.426768]]}, "structure_after_relaxing_A": {"symbols": ["O", "O", "O", "O", "O", "O", "O", "O", "O", "O", "O", "O", "O", "O", "O", "O", "O", "O", "O", "O", "O", "O", "O", "O", "O", "O", "O", "O", "O", "O", "O", "O", "O", "O", "O", "O", "O", "O", "O", "O", "O", "O", "In", "In", "In", "In", "Ga", "Ga", "Ga", "Al", "Al", "Al", "Al", "Al", "Al", "Al", "Ga", "Ga", "Ga", "Ga", "Ga", "Ga", "Ga", "Ga", "Ga", "Ga", "Ga", "Ga", "Ga", "Ga", "O", "O", "O", "O", "O", "O", "O", "O", "O", "O", "O", "O", "O", "O", "O", "O", "O", "O", "O", "O", "O", "O", "O", "O", "O", "O", "O", "O", "O", "O", "O", "O", "O", "O", "O", "O", "O", "O", "O", "O", "O", "O", "Al", "Al", "Al", "Al", "Al", "Al", "Al", "Al", "Al", "Al", "Al", "Al", "Al", "Al", "Al", "Al", "Al", "Ga", "Ga", "Ga", "Ga", "Ga", "Ga", "Ga", "Ga", "Ga", "Ga", "Ga"], "cell": [[5.809, 0.0, 0.0], [-2.925066, 11.899769, 0.0], [0.0, 0.0, 20.882736]], "positions": [[0.168629, 1.854254, 0.045407], [0.163997, 1.807591, 3.069802], [0.168385, 1.797324, 6.10912], [0.168267, 1.848226, 9.154893], [2.674923, 1.896678, 3.069947], [2.676492, 1.885852, 6.10912], [2.68459, 1.906847, 9.149897], [0.07434, 5.996742, 0.028091], [0.106687, 5.978802, 3.066914], [0.101921, 5.971237, 6.10912], [0.069584, 5.924817, 9.169975], [2.889716, 6.184981, 3.059813], [2.877726, 6.171885, 6.10912], [2.862912, 6.163164, 9.12285], [0.133821, 9.845071, 0.027926], [0.148938, 9.892054, 3.058386], [0.150433, 9.895926, 6.10912], [0.144975, 9.885312, 9.171374], [2.670613, 9.946128, 3.060755], [2.669396, 9.965384, 6.10912], [2.662766, 9.978639, 9.149576], [1.364, 11.862523, 1.548162], [1.371706, 11.86549, 4.58184], [1.369296, 11.867356, 7.640906], [1.467685, 3.766731, 1.536115], [1.455451, 3.747541, 4.58184], [1.47014, 3.752789, 7.648216], [1.527569, 3.788389, 10.797191], [4.37121, 3.928513, 1.527344], [4.353559, 3.930125, 4.58184], [4.348086, 3.920586, 7.652924], [-1.221632, 7.986491, 1.486891], [-1.253435, 7.993791, 4.58184], [-1.25179, 7.997413, 7.642783], [-1.262519, 7.939537, 10.72127], [1.300231, 8.123198, 1.50101], [1.32142, 8.135084, 4.58184], [1.313832, 8.133936, 7.639101], [-1.466502, 11.840914, 1.561717], [-1.465268, 11.826203, 4.58184], [-1.466105, 11.839676, 7.625631], [-1.43817, 11.863781, 10.636379], [2.987979, 4.063365, -0.010006], [2.96997, 4.062626, 3.050484], [2.962208, 4.046652, 6.10912], [2.983712, 4.059754, 9.210855], [-0.062898, 7.917534, 3.04737], [-0.058073, 7.921743, 6.10912], [-0.071818, 7.886489, 9.18247], [1.305109, 1.795381, 1.55943], [1.294874, 1.770727, 4.58184], [1.304339, 1.791625, 7.627755], [1.492162, 10.031485, 1.550758], [1.508386, 10.041201, 4.58184], [1.502277, 10.037313, 7.629957], [1.49074, 10.043137, 10.651693], [4.336998, 1.009449, 0.039893], [4.319666, 1.004308, 3.065036], [4.322955, 0.992035, 6.10912], [4.334114, 1.002962, 9.161261], [-1.501223, 10.799698, 3.068697], [-1.496774, 10.805532, 6.10912], [-1.497062, 10.808559, 9.136991], [0.046357, 4.953835, 1.538916], [0.034747, 4.939457, 4.58184], [0.036371, 4.9246, 7.627813], [2.928925, 7.228764, 1.549685], [2.918167, 7.19427, 4.58184], [2.915967, 7.204094, 7.623229], [2.905519, 7.111796, 10.685847], [0.163029, 1.825017, 12.133124], [0.163925, 1.878439, 15.058864], [0.164187, 1.83386, 17.970023], [2.795076, 2.03133, 12.14408], [2.797499, 2.056325, 15.058864], [2.793373, 2.038567, 17.976237], [2.685506, 1.912275, 0.056512], [0.073242, 6.004696, 12.148026], [0.053176, 5.965688, 15.058864], [0.079113, 6.009713, 17.946142], [2.836787, 5.933537, 12.109163], [2.836162, 5.921722, 15.058864], [2.844451, 5.949382, 18.00423], [2.859081, 6.155774, 0.07946], [0.129326, 9.832449, 12.150698], [0.130848, 9.830662, 15.058864], [0.130388, 9.831877, 17.958194], [2.665024, 9.983986, 12.132048], [2.664833, 9.999186, 15.058864], [2.670978, 9.971788, 17.973649], [2.661175, 9.979828, 0.050633], [4.294465, 0.011152, 10.716128], [4.302791, 0.064706, 13.607816], [4.303023, 0.070143, 16.514832], [4.293635, 0.007575, 19.379397], [1.582381, 3.828508, 13.608871], [1.584389, 3.829642, 16.514832], [1.526728, 3.804625, 19.30206], [4.249262, 3.972343, 10.864361], [4.151109, 4.016634, 13.630533], [4.149592, 4.006646, 16.514832], [4.266189, 3.98353, 19.241154], [-1.263217, 7.893208, 13.608263], [-1.25969, 7.895209, 16.514832], [-1.228239, 7.933431, 19.430367], [1.307741, 8.093022, 10.703759], [1.300629, 8.053948, 13.606034], [1.298085, 8.052184, 16.514832], [1.295925, 8.086412, 19.436292], [1.519402, -0.008982, 13.588362], [1.521099, 0.006752, 16.514832], [1.490316, -0.033715, 19.458447], [2.955055, 4.007509, 12.199115], [2.960225, 4.025649, 15.058864], [2.95566, 4.02252, 17.92296], [-0.052712, 7.882985, 12.162901], [-0.058758, 7.851049, 15.058864], [-0.052361, 7.879866, 17.957729], [-0.042697, 7.905906, 0.015257], [1.334739, 1.816877, 10.65669], [1.372541, 1.851464, 13.59164], [1.377301, 1.873881, 16.514832], [1.340246, 1.823017, 19.434356], [1.483623, 10.055828, 13.597808], [1.480697, 10.052212, 16.514832], [1.486198, 10.039938, 19.443515], [4.353067, 1.061753, 12.142269], [4.361417, 1.082642, 15.058864], [4.353939, 1.074474, 17.967454], [-1.491232, 10.797449, 12.120522], [-1.487827, 10.809181, 15.058864], [-1.491179, 10.803739, 17.976129], [-1.492165, 10.794915, 0.061055], [0.01218, 4.887816, 10.701017], [-0.016277, 4.868022, 13.59328], [-0.015688, 4.853231, 16.514832], [0.019832, 4.918591, 19.405073], [2.90284, 7.032109, 13.592451], [2.904098, 7.037479, 16.514832], [2.922071, 7.134202, 19.421166]]}}, "run_times": ["r²SCAN relaxation of a strained layer in the DFT code, 2 runs (20 atoms): 55 to 96 s each on 16 vCPUs (AMD EPYC, Intel Xeon).", "r²SCAN bands and permittivity of a strained layer in the DFT code, 2 runs (20 atoms): 262 to 376 s each on 16 vCPUs (AMD EPYC).", "r²SCAN, HSE06, dielectric-dependent hybrid and spin–orbit levels of a strained layer in the DFT code, 2 runs (20 atoms): 74 to 109 s each on 16 vCPUs (AMD EPYC).", "r²SCAN relaxation of the superlattice (140 atoms): 167 s on 16 vCPUs (AMD EPYC)."]}